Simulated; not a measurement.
{"formula": "Pr2O2Se", "space_group": "P-3m1", "property": "surface energy and band edges", "of": {"face": "(0 0 0 1)", "termination": "O, with Pr at 0.61 Å beneath it as cut"}, "method": {"name": "r²SCAN on a slab, with HSE06 for the band edges that are marked so", "program": "our DFT code", "known_error": "In our tests on ten faces, ionisation energies were on average 0.4 eV off in HSE06 and 0.8 in r²SCAN, and up to 1.1 and 1.7 too low (MgO), and seven faces' affinities 0.3 and 0.4 eV off on average, and up to 0.9 and 1.2; the surface energy is untested."}, "notes": ["The cut breaks 14.1 Pr–O (2.40 Å) bonds per nm², for the two new faces together.", "The band edges leave out the 4f levels of Pr, which may really lie in the gap and set the ionisation energy or the affinity.", "The slab is bare and stoichiometric. A learned potential (PET-OMat) chose its cut and starting positions, from which r²SCAN relaxed it, with its middle held. A reconstruction may have been missed.", "The remaining notes are on the crystal's structure and ground state.", "Pr is calculated as trivalent, with its 4f electrons held in the core, so their moment and levels are left out. Its PAW file is pslibrary's, regenerated with an added f projector that was set by agreement with VASP.", "Pr's filled 4f level can really lie above the anions' bands, and narrow the gap greatly.", "The gap in r²SCAN is usually too narrow, unless a real 4f level lies inside it."], "caution": "The crystal's structure or ground state is in some doubt; see the notes after the results.", "structure": {"cell": {"a": 4.047, "c": 7.104}, "sites": [["Pr", "2d", "1/3", "2/3", 0.288], ["O", "2d", "1/3", "2/3", 0.6256], ["Se", "1a", 0, 0, 0]], "relaxed_in": "r²SCAN", "starting_structure": "a measured one from the Crystallography Open Database", "slab": {"atoms": 15, "thickness_A": 21.3, "surface_cell": {"a": 4.05, "b": 4.05, "gamma": 120.0}}}, "values": {"surface_energy_J_per_m2": 1.01, "ionisation_energy_eV": 4.67, "electron_affinity_eV": 2.15, "ionisation_energy_hse06_eV": 5.0, "electron_affinity_hse06_eV": 1.84, "gap_at_face_eV": 2.53, "tensile_surface_stress_averaged_over_directions_N_per_m": 3.6, "outer_atoms_move_out_from_slab_middle_A": {"O": -0.04}}, "ground_state": {"method": "r²SCAN", "program": "our DFT code", "energy_above_hull_meV_per_atom": 0, "magnetic_order_without_4f_moments": "none"}, "notes_on_the_results": {"notes": ["The remaining notes are on the crystal's structure and ground state.", "Learned potentials relaxed some other structures of this formula and put them higher, and DFT didn't calculate them, so one may still be lower."]}, "run_times": {"this_property": ["The learned potential PET-OMat, first guess at the structure, which DFT may not use (5 atoms): 6 s on 4 vCPUs (AMD EPYC).", "The learned potential PET-OMat, screening and relaxations of candidate slabs, 3 runs (at most 128 atoms): from 20 s (1 face) to 1.7 min (12 faces) on 16 vCPUs, summing to 2.8 min.", "Our DFT code, r²SCAN relaxation in a fixed cell, 4 runs (cell with vacuum): from 18 s (25 atoms, 8 k-points, 5 steps) to 29 s (35 atoms, 8 k-points, 6 steps) on 16 vCPUs (AMD EPYC), summing to 97 s.", "Our DFT code, r²SCAN relaxation in a fixed cell, 2 runs (16 k-points, cell with vacuum): 12 s (15 atoms, 2 steps) and 13 s (10 atoms, 4 steps) on 4 vCPUs (AMD EPYC).", "Our DFT code, r²SCAN single point, 9 runs: from 5 s (5 atoms, 100 k-points) to 36 s (25 atoms, 15 k-points, cell with vacuum) on 4 vCPUs (AMD EPYC), summing to 2.3 min.", "Our DFT code, r²SCAN single point, 3 runs (cell with vacuum): from 11 s (40 atoms, 9 k-points) to 25 s (60 atoms, 9 k-points) on 16 vCPUs (AMD EPYC), summing to 57 s.", "Our DFT code, r²SCAN single point with band energies, 2 runs (cell with vacuum): 47 s (35 atoms, 15 k-points, bands at 32 k-points) and 48 s (60 atoms, 9 k-points, bands at 16 k-points) on 16 vCPUs (AMD EPYC).", "Our DFT code, r²SCAN single point with band energies, 3 runs: from 6 s (5 atoms, 75 k-points, bands at 1 k-point) to 17 s (15 atoms, 25 k-points, bands at 16 k-points, cell with vacuum) on 4 vCPUs (AMD EPYC), summing to 30 s.", "Our DFT code, HSE06 single point, 4 runs: from 16 s (5 atoms, 144 k-points) to 13 min (40 atoms, 4 k-points, cell with vacuum) on 16 vCPUs (AMD EPYC), summing to 19 min.", "Together these used 7.1 vCPU-hours.", "These runs were for 3 cuts of its faces together."]}}